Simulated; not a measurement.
{"formula": "NbIrZn", "space_group": "P-62m", "property": "orbital make-up of the electronic states", "method": {"name": "r²SCAN, with Löwdin's projections of the states", "program": "our DFT code", "known_error": "In our tests on 61 crystals, our DFT code and VASP agreed within 0.05 eV on a centre and 1 point on a share nine times in ten, but another choice of orbitals often changes a share by 10 to 60% of itself, and typically moves a centre by 0.1 eV, or by 0.3 for an early metal's d and 0.7 for a metal's p."}, "notes": ["Our DFT code projects the states on free atoms' orbitals, made orthogonal by Löwdin's method, and our own script averages over energy, so counts and shares are approximate.", "A shell's centre is the mean energy of the middle 80% of its filled states, over all its element's atoms, and its marks are the means around their 10% and 90% points. Its count includes its share of the bonds, so a formally empty shell has one too.", "In our tests against measurement (in arXiv:1505.05245 and arXiv:2007.11150), r²SCAN put the d states of Zn and Cd 1.6 to 3.2 eV too high.", "Energies are from the Fermi level, and states are counted down to −12 eV, or −17 for Nb 4d and Zn 3d. A shell may have gaps between its marks, so its centre is a mean and needn't be a level. Weight in a distant band can pull a mark far out, and the centre too.", "Densities of states are of both spins, and are converged to about 5%, except beside narrow peaks and in dips. Those at the Fermi level are averaged over about 0.1 eV, so beside a steep edge they take in its tail.", "The rest of the states lies in shells that aren't named, such as most elements' outer s, or in no orbital, as between the atoms. Most metals' empty p shells aren't projected on, so their neighbours' counts and shares take in part of that weight.", "These states are calculated without spin–orbit coupling, which would split Ir 5d."], "values": {"filled_shells": {"Nb 4d": {"electrons_per_atom": 4.5, "centre_eV": -2.47, "lower_mark_eV": -5.7, "upper_mark_eV": -0.3}, "Ir 5d": {"electrons_per_atom": 8.1, "centre_eV": -3.06, "lower_mark_eV": -5.2, "upper_mark_eV": -1.2}, "Zn 3d": {"electrons_per_atom": 9.9, "centre_eV": -7.24, "lower_mark_eV": -7.5, "upper_mark_eV": -6.5}}, "states_at_the_fermi_level_per_eV_per_atom": 0.75, "mean_states_per_eV_per_atom_in_ranges_from_the_fermi_level": {"−1.5 to 0 eV": 0.7, "−0.3 to 0 eV": 1.08, "0 to 0.3 eV": 0.46, "0 to 1.5 eV": 0.39}, "shares_at_the_fermi_level_percent": {"Nb 4d": 51, "Ir 5d": 21, "Zn 3d": 1, "the rest": 26}, "states_at_the_fermi_level_per_eV_per_atom_of_its_element": {"Nb 4d": 1.16, "Ir 5d": 0.48, "Zn 3d": 0.022}}, "structure": {"cell": {"a": 7.402, "c": 2.889}, "sites": [["Nb", "3f", 0.3674, 0, 0], ["Ir", "1a", 0, 0, 0], ["Ir", "2d", "1/3", "2/3", 0.5], ["Zn", "3g", 0.7054, 0, 0.5]], "relaxed_in": "r²SCAN", "starting_structure": "a calculated one from the Alexandria database"}, "ground_state": {"method": "r²SCAN", "program": "our DFT code", "energy_above_hull_meV_per_atom": 0, "magnetic_order": "none"}, "notes_on_the_results": {"notes": ["Within 1.5 eV of the Fermi level the density of states, per eV and atom and averaged over about 0.1 eV, is highest (1.17) at −0.15 eV. It stays above half of that from −0.62 to +0.08 eV. Within 1.5 eV of the Fermi level it is lowest (0.25) at +0.90 eV."]}, "run_times": {"this_property": ["Our DFT code, r²SCAN single point with density of states (9 atoms, 432 k-points, 2,300-point k-mesh for the density of states): 77 s on 4 vCPUs (AMD EPYC)."]}}